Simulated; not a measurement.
{"formula": "LiFeHP2O7", "space_group": "P-1", "property": "band gap", "method": {"name": "HSE06, without phonons or spin–orbit coupling", "program": "dft", "known_error": "In our tests on 44 magnetic insulators of 3d metals, HSE06 missed the measured gap, mostly an edge of absorption, by 0.7 eV on average, and was usually too wide."}, "notes": ["Whether the gap is direct is judged in the zone of the magnetic cell, which is twice as large as the crystal's primitive cell and folds its bands.", "Excitations within a partly filled d shell can absorb light far below this gap.", "The remaining notes are on the crystal's structure and ground state.", "r²SCAN+U can choose the wrong magnetic order, or give one to a crystal that really has none."], "structure": {"cell": {"a": 6.363, "b": 6.484, "c": 6.576, "alpha": 88.04, "beta": 69.92, "gamma": 81.69}, "sites": [["Li", "2i", 0.2181, 0.3921, 0.3519], ["Fe", "2i", 0.103, 0.1499, 0.7804], ["H", "2i", 0.3488, 0.6585, 0.9946], ["P", "2i", 0.2206, 0.6581, 0.7329], ["P", "2i", 0.3563, 0.893, 0.3225], ["O", "2i", 0.0492, 0.8315, 0.8642], ["O", "2i", 0.1171, 0.4843, 0.6714], ["O", "2i", 0.2251, 0.7755, 0.219], ["O", "2i", 0.2271, 0.0982, 0.4301], ["O", "2i", 0.3851, 0.7408, 0.5173], ["O", "2i", 0.3925, 0.5788, 0.8523], ["O", "2i", 0.4039, 0.1006, 0.8215]], "relaxed_in": "r²SCAN+U (U = 2.5 eV on Fe)", "starting_structure": "a calculated one from the Materials Project"}, "values": {"band_gap_eV": 4.31, "gap_type": "direct", "least_direct_gap_eV": 4.31, "sizes_of_the_largest_moments_within_atomic_spheres_μB": {"Fe": 3.43}}, "ground_state": {"method": "r²SCAN+U", "program": "dft", "energy_above_hull_meV_per_atom": 16, "band_gap_eV": 3.62, "magnetic_order": "antiferromagnetic"}, "run_times": {"this_property": ["HSE06 single point with band energies (48 atoms, 12 k-points, bands at 8 k-points, spin-polarised): 3.2 min on 16 vCPUs (Intel Xeon)."]}}